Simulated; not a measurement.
{"formula": "Ti11Au4Zn9", "space_group": "Cmmm", "property": "Bader charges", "method": {"name": "r²SCAN, with Bader's analysis of the density", "program": "our DFT code", "known_error": "In our tests on over 100 crystals, our DFT code's and VASP's mean charges of an element differed by 0.01 e in the median, and by about 0.3 e at most, in perchlorates, where our DFT code's match a calculation with all the electrons."}, "notes": ["Sites are numbered by element in the order of the structure's list, and are given only where an element's atoms differ by 0.05 e or more.", "A Bader charge is not an oxidation state: in a salt it's usually smaller, and in an alloy it also counts how the atoms share the space.", "Our own script averages the atoms' charges, and gives any maximum of the density on a bond between two like atoms of a non-metal or metalloid to those atoms.", "Electrons between the atoms, as in an electride, count as an atom's unless the density has a maximum there.", "The values leave out spin–orbit coupling.", "The remaining notes are on the crystal's structure and ground state.", "r²SCAN can give a metal moments that are too large, or that the real one lacks, and can choose the wrong order."], "caution": "The crystal's structure or ground state is in some doubt; see the notes after the results.", "values": {"mean_charges_e": {"Ti": 1.14, "Au": -1.39, "Zn": -0.78}, "charges_of_unlike_sites_e": {"Ti1": 1.02, "Ti2": 1.26, "Ti3": 1.0, "Ti4": 1.33, "Ti5": 1.08, "Zn1": 0.1, "Zn2": -0.87, "Zn3": -0.9}, "mean_basin_volumes_Å3": {"Ti": 11.8, "Au": 23.4, "Zn": 17.9}}, "structure": {"cell": {"a": 12.777, "b": 20.536, "c": 2.933}, "sites": [["Ti", "2a", 0, 0, 0], ["Ti", "4g", 0.2232, 0, 0], ["Ti", "4i", 0, 0.1823, 0], ["Ti", "4i", 0, 0.3686, 0], ["Ti", "8p", 0.2215, 0.1829, 0], ["Au", "8q", 0.1687, 0.408, 0.5], ["Zn", "2c", 0.5, 0, 0.5], ["Zn", "8q", 0.1056, 0.2748, 0.5], ["Zn", "8q", 0.11, 0.0909, 0.5]], "relaxed_in": "r²SCAN", "starting_structure": "a calculated one from the Alexandria database"}, "ground_state": {"method": "r²SCAN", "program": "our DFT code", "energy_above_hull_meV_per_atom": 63, "magnetic_order": "ferrimagnetic", "kind_of_order_is_decided_in_this_method": false}, "notes_on_the_results": {"notes": ["The remaining notes are on the crystal's structure and ground state.", "The magnetic order is undecided, since the lowest states are too close to rank with confidence."]}, "run_times": {"this_property": ["Our DFT code, r²SCAN single point with Bader charges (24 atoms, 240 k-points, spin-polarised): 2.9 min on 16 vCPUs (Intel Xeon)."]}}